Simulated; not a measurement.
{"formula": "SrNbVO6", "space_group": "P3", "property": "Bader charges", "method": {"name": "r²SCAN, with Bader's analysis of the density", "program": "our DFT code", "known_error": "In our tests on over 100 crystals, our DFT code's and VASP's mean charges of an element differed by 0.01 e in the median, and by about 0.3 e at most, in perchlorates, where our DFT code's match a calculation with all the electrons."}, "notes": ["Sites are numbered by element in the order of the structure's list, and are given only where an element's atoms differ by 0.05 e or more.", "A Bader charge is not an oxidation state: in a salt it's usually smaller, and in an alloy it also counts how the atoms share the space.", "Our own script averages the atoms' charges, and gives any maximum of the density on a bond between two like atoms of a non-metal or metalloid to those atoms.", "The remaining notes are on the crystal's structure and ground state.", "In our tests on thirteen oxides of pentavalent V, the gap in r²SCAN was from 13% narrower than the measured one to 30% wider, and more often wider."], "values": {"mean_charges_e": {"Sr": 1.71, "Nb": 2.8, "V": 2.34, "O": -1.14}, "charges_of_unlike_sites_e": {"O1": -1.18, "O2": -1.1}, "mean_basin_volumes_Å3": {"Sr": 17.5, "Nb": 9.3, "V": 6.4, "O": 15.0}}, "structure": {"cell": {"a": 5.161, "c": 5.337}, "sites": [["Sr", "1a", 0, 0, 0], ["Nb", "1b", "1/3", "2/3", 0.4476], ["V", "1c", "2/3", "1/3", 0.5534], ["O", "3d", 0.3841, 0.0158, 0.2974], ["O", "3d", 0.3946, 0.3824, 0.704]], "relaxed_in": "r²SCAN", "starting_structure": "a calculated one from the Alexandria database"}, "ground_state": {"method": "r²SCAN", "program": "our DFT code", "energy_above_hull_meV_per_atom": 47, "magnetic_order": "none"}, "run_times": {"this_property": ["Our DFT code, r²SCAN single point with Bader charges (9 atoms, 7×7×7 k-mesh): 17 s on 4 vCPUs (AMD EPYC)."]}}